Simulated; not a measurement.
{"fragment": "RuO(cymene)", "formula": "RuC10H14O", "covered_by": "O*, 15 in the cell, or 8.9 a nm²", "abbreviations": {"cymene": "p-cymene, C10H14"}, "face": "Ru(10-15)", "about": "Part of a network of reactions for the thermal atomic layer deposition of Ru on itself. The slab was cut from the crystal at rev-vdW-DF2's lattice (a = 2.711, c = 4.276 Å), and is 7.2 Å thick, with its lowest 50% of atoms held. It has narrow (0001) terraces, between steps of both close-packed sorts. In rev-vdW-DF2's tests of this slab with Cl, CO and an adatom, a finer k-mesh than the energies' moved an energy of adsorption by up to 0.01 eV (0.6%), a wider cell (where the site was the same) by 0.01 eV (0.6%), and more held layers by 0.13 eV (7.0%), where the percentages are of those energies' mean size.", "method": "Plane-wave PAW DFT in our DFT code. rev-vdW-DF2 made the structures and vibrations, from starts that learned potentials proposed, and r²SCAN+rVV10, optB88-vdW and RPBE are single points on those structures. optB88-vdW is close kin to rev-vdW-DF2, so their agreement shows little. RPBE has no dispersion, so it binds large fragments too weakly, to the slab and to each other. A star marks what is adsorbed. Energies are electronic, with no zero-point energy unless they say so. PET-MAD ran with D3 dispersion. The slab is Ru100, with its lowest 50 atoms held, in a cell of 1.69 nm² by 25 Å, with a dipole correction. Its k-mesh is 2×2 shifted for structures and 2×2 shifted for energies, which are extrapolated from a Gaussian smearing of 0.2 eV. Each energy had a search for lower electronic states. rev-vdW-DF2's also tested for a magnet, and the other methods have spin only where it found one. In a bond or a structure the slab's atoms are marked (s) and the layer's (l), and z is from the slab's highest atom under the layer alone. Atoms count as bonded within 1.22 times the sum of their covalent radii plus 0.1 Å, and hollows of different stacking aren't told apart. Wavenumbers are with the slab held still, so by the reduced mass the stretch of a bond to one of its atoms is too low, by up to about half where that atom is much the lighter. The layer is held still too, so the stretch of a heavy atom's bond to one of its light atoms can be several times too low. The layer's copies are spectators, and whatever the equation names is added to them. Every structure has that same count, which stay whole on the slab but are arranged anew, and its energy is taken against the layer alone, as its own search arranged it, which needn't be the lowest way. What is added can squeeze the spectators into the rest of a small cell, which can cost more than on a wide face at this coverage. Only a metal atom that is added, bare or in a complex, may bond to spectators, and not if one of its ligands is their like. Any other bond to one counts as another species, and so as another step. Whether such a layer would form, or last at a process's temperature, isn't tested here.", "the_layer_alone_in_rev-vdW-DF2": {"copies_by_their_bonds": {"O to 3 Ru": 12, "O to 2 Ru": 3}}, "known_errors": ["Against 9 binding energies of H, O and small molecules on Ru, Rh and Ir, derived from measurements, the mean absolute error was 0.33 eV (29% of the mean size) in rev-vdW-DF2, 0.49 (43%) in r²SCAN+rVV10, 0.33 (29%) in optB88-vdW and 0.29 (25%) in RPBE. In rev-vdW-DF2, all of them were too strong. RPBE's error is mostly that of NH₃ and two alkanes, which it binds too weakly or not at all. In rev-vdW-DF2, 7 differences between them of over 0.2 eV (0.61 on average) were 25% off, and 100% had the right sign. So rev-vdW-DF2 missed our pass mark (0.2 eV and 25%, with differences under 50% off and 85% right in sign). Trends between faces are barely tested. No measured case had a halogen, a precursor or a large ligand, or was on Mo or a compound.", "In all 26 whole reactions that were checked against tabulated enthalpies (of metal halides, carbonyls and RuO₄), all four methods put the way from the gaseous precursor to the film too far uphill, by a mean 1.6 to 1.9 eV a molecule (47% to 57% of the mean size). Their spread doesn't show this error, and how it's shared among the steps is unknown.", "That check is of clean faces. Among spectators only two values were checked, water's binding among O on Ru and CO's barrier to burning among O on Rh (with 0.44 of a layer, against the measured 0.5), and the mean absolute error was 0.18 eV (20% of the mean size) in rev-vdW-DF2, 0.33 (37%) in r²SCAN+rVV10, 0.18 (21%) in optB88-vdW and 0.27 (30%) in RPBE. These are too few for a pass.", "A lower arrangement may exist. A fragment that is no step's reactant has seldom had such a start.", "Of 161 random states and tops on covered faces, a search twice as long from another seed found one lower by over 0.1 eV for 29 (18%), by 1.12 eV at most, and only a higher one for 25. It found one for 1 of the 2 that had none.", "In 14 random cases with no spin in the narrower cells, VASP's r²SCAN+rVV10 gave the saddles' heights over their two ends within 0.008 eV of this program's on average (1.0% of their mean size), and 0.04 eV at worst."], "search": "The learned potential PET-MAD relaxed 66 starts, and then 64 changes to the lowest. One more had DFT's state on the clean face, held while the spectators settled. Some were set aside, as it bonded to a spectator (17 starts); it broke up (1 start). Another learned potential relaxed the lowest again. DFT relaxed 4 of the proposed structures.", "reaction": "Ru(solid) + 10 CH4(g) + H2O(g) → RuO(cymene)* + 14 H2(g)", "its_energy_eV": {"covered": {"rev-vdW-DF2": 7.27, "r²SCAN+rVV10": 7.98, "optB88-vdW": 7.04, "RPBE": 11.24, "range": "4.20 eV, 50% of their mean size (0.94 eV without RPBE)", "signs": "agree"}, "clean": {"rev-vdW-DF2": 5.77, "r²SCAN+rVV10": 6.53, "optB88-vdW": 5.79, "RPBE": 9.74}}, "rise_from_the_clean_face_eV": {"rev-vdW-DF2": 1.5, "r²SCAN+rVV10": 1.45, "optB88-vdW": 1.25, "RPBE": 1.5, "range": "0.25 eV, 18% of their mean size (0.25 eV without RPBE)", "signs": "agree"}, "in_rev-vdW-DF2": {"bonded": "Ru to 5 Ru; O to 3 Ru", "bonded_on_the_clean_face": "Ru to 5 Ru; C to 1 Ru (×6); O to 2 Ru", "bonds_to_the_slab_Å": {"Ru1–Ru(s)": [2.69, 2.74, 2.86, 2.87, 2.98], "O26–Ru(s)": [2.02, 2.04, 2.13]}, "own_bonds_Å": {"Ru1–C6": 2.28, "C2–C6": 1.5, "Ru1–C7": 2.26, "C6–C7": 1.42, "Ru1–C9": 2.26, "C7–C9": 1.43, "Ru1–C11": 2.36, "C9–C11": 1.43, "C11–C12": 1.52, "C12–C14": 1.52, "C12–C18": 1.53, "Ru1–C22": 2.33, "C11–C22": 1.42, "Ru1–C24": 2.25, "C6–C24": 1.43, "C22–C24": 1.42, "Ru1–O26": 2.01}, "bader_charge_e": -0.04, "bader_charges_e": {"Ru1": 0.53, "C2": 0.03, "C6": -0.03, "C7": -0.08, "C9": -0.11, "C11": -0.05, "C12": 0.07, "C14": 0.03, "C18": 0.02, "C22": -0.07, "C24": -0.08, "O26": -0.91}, "work_function_eV": {"the_layer_alone": 5.91, "with_it": 4.86}, "wavenumbers_cm-1": "45 67 80 91 101 107 124 131 147 181 197 216 251 268 299 330 342 358 361 392 420 434 441 469 495 539 601 640 677 788 858 876 890 892 940 951 969 971 986 1015 1035 1075 1107 1123 1158 1163 1197 1213 1244 1280 1334 1355 1365 1369 1377 1418 1425 1430 1437 1443 1456 1466 1468 1513 2613 2940 2941 2947 3004 3013 3016 3031 3033 3039 3069 3084 3096 3114", "to_the_nearest_spectators_Å": ["H10–O(l) 2.34", "H17–O(l) 2.40", "H25–O(l) 2.47"], "structure_Å": "Ru1 0.00 0.00 0.95; C2 -1.62 2.07 3.10; H3 -2.57 1.94 2.56; H4 -1.85 2.19 4.17; H5 -1.14 2.99 2.74; C6 -0.73 0.88 2.92; C7 0.68 1.02 2.84; H8 1.13 2.01 2.93; C9 1.51 -0.12 2.63; H10 2.59 0.01 2.59; C11 0.96 -1.45 2.55; C12 1.88 -2.66 2.49; H13 2.30 -2.68 1.44; C14 1.15 -3.98 2.69; H15 0.71 -4.03 3.70; H16 1.85 -4.81 2.57; H17 0.35 -4.14 1.96; C18 3.06 -2.53 3.45; H19 3.70 -1.67 3.23; H20 2.70 -2.45 4.49; H21 3.69 -3.43 3.38; C22 -0.45 -1.57 2.60; H23 -0.93 -2.55 2.49; C24 -1.27 -0.43 2.75; H25 -2.36 -0.56 2.69; O26 -1.67 0.76 0.14; Ru(s) -0.79 1.28 -1.63; Ru(s) 0.51 -1.12 -1.64; Ru(s) -2.02 -0.96 -0.85; Ru(s) 1.12 2.23 -0.18; Ru(s) 2.41 0.00 -0.24; Ru(s) -3.47 1.59 -0.64; O(l) 3.97 -0.61 0.81; O(l) -0.29 -6.26 1.04; O(l) -3.95 -1.86 1.33"}, "notes": ["RuO(cymene)* is bound differently on the clean face (Ru to 5 Ru; C to 1 Ru (×6); O to 2 Ru), so the two faces' values are of unlike states."], "run_times": ["a search for a fragment's layers with the learned potential PET-MAD (140 atoms): 4,876 s on 16 vCPUs (AMD EPYC).", "anneals by molecular dynamics, and relaxations with a learned potential, and not DFT (115 atoms): 141 s on one shared H100.", "relaxations with a learned potential, and not DFT, 2 runs (115 to 141 atoms): 2 to 3 s each on one shared H100.", "rev-vdW-DF2 relaxation of a slab in our DFT code, 9 runs (115 to 141 atoms): 176 to 854 s each on 16 vCPUs (AMD EPYC, Intel Xeon).", "rev-vdW-DF2 single point on a slab in our DFT code, with a search for lower electronic states, 4 runs (115 to 141 atoms): 98 to 1,432 s each on 16 vCPUs (AMD EPYC, Intel Xeon).", "a search for a fragment's poses with the learned potential PET-MAD (126 atoms): 1,234 s on 16 vCPUs (AMD EPYC).", "a search for a fragment's poses among spectators with the learned potential PET-MAD (141 atoms): 1,169 s on 16 vCPUs (Intel Xeon).", "a search for spectators' places around a held fragment with the learned potential PET-MAD (141 atoms): 211 s on 16 vCPUs (Intel Xeon).", "r²SCAN+rVV10 single point on a slab in our DFT code, with a search for lower electronic states, 2 runs (115 to 141 atoms): 334 to 477 s each on 16 vCPUs (AMD EPYC).", "optB88-vdW single point on a slab in our DFT code, with a search for lower electronic states, 2 runs (115 to 141 atoms): 102 to 179 s each on 16 vCPUs (AMD EPYC, Intel Xeon).", "RPBE single point on a slab in our DFT code, with a search for lower electronic states, 2 runs (115 to 141 atoms): 58 to 80 s each on 16 vCPUs (AMD EPYC).", "rev-vdW-DF2 force constants of an adsorbate by finite differences in our DFT code, 5 runs (141 atoms): 1,141 to 1,683 s each on 16 vCPUs (AMD EPYC)."]}